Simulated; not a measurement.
{"formula": "PdCu7", "space_group": "Fm-3m", "property": "electric field gradients and quadrupole couplings", "method": {"name": "r²SCAN", "program": "dft", "known_error": "In our tests on 74 crystals, 83 quadrupole couplings of various elements lay typically 10% from the measured ones, and within 25% four times in five, though small ones can be far off."}, "notes": ["The gradients are for atoms at rest. Vzz is the tensor's principal value of largest size. A coupling is the size of eQVzz/h, for the isotope's tabulated quadrupole moment Q (Stone, IAEA, INDC(NDS)-0833, 2021). A site's number counts its element's sites in the structure's order."], "values": {"sites": {"Pd": {"Vzz_1e21_V_per_m2": 0.0}, "Cu1": {"Vzz_1e21_V_per_m2": 0.0}, "Cu2": {"Vzz_1e21_V_per_m2": -2.22, "asymmetry": 0.39, "Vzz_axis": "along ⟨110⟩ (towards a neighbouring Pd)", "isotope": "63Cu", "quadrupole_coupling_size_MHz": 11.8, "highest_NQR_line_MHz": 6.06}}}, "structure": {"cell": {"a": 7.259}, "sites": [["Pd", "4a", 0, 0, 0], ["Cu", "4b", 0.5, 0.5, 0.5], ["Cu", "24d", 0, 0.25, 0.25]], "relaxed_in": "r²SCAN", "starting_structure": "a calculated one from the Alexandria database"}, "ground_state": {"method": "r²SCAN", "program": "dft", "energy_above_hull_meV_per_atom": 6, "magnetic_order": "none"}, "notes_on_the_results": {"notes": ["By Löwdin's projections, Cu2's d orbitals hold 9.80 electrons, and dxy + dx²−y² − (dxz + dyz)/2 − dz² is +0.01, with z along the axis of Vzz. These counts move charge from anions to cations, so they compare only between sites with like neighbours, and to about 0.03 electron. A positive imbalance makes Vzz more positive, but uneven p orbitals, which aren't counted, often outweigh it."]}, "run_times": {"this_property": ["r²SCAN single point with electric field gradients, 2 runs (8 atoms): 13 s (2,000 k-points) and 25 s (16×16×16 k-mesh) on 4 vCPUs (AMD EPYC).", "r²SCAN single point (8 atoms, 1,024 k-points): 12 s on 4 vCPUs (AMD EPYC).", "Together these used 3.3 vCPU-minutes."]}}